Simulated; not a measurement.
{"formula": "Fe2Si3", "space_group": "Pbcn", "property": "effective masses", "method": {"name": "r²SCAN without spin–orbit coupling or phonons, as the bare bands' conductivity masses, averaged over each edge's carriers at 300 K", "program": "The DFT code and BoltzTraP2 26.3.1", "known_error": "We have no test on the edges of a gap that may lie between d levels, whose masses depend strongly on the functional."}, "notes": ["A carrier's mass is the harmonic mean over directions.", "The distance to the next band is the least at one k-point, among the states within 0.1 eV of the edge.", "The remaining notes are on the crystal's structure and ground state.", "r²SCAN puts the magnetic metals Cr, Fe and Co too low in energy beside many of their compounds, so one that has been made can seem unstable, most of all where that element is among its competing phases.", "In an intermetallic compound, boride, carbide or silicide of a transition metal, the gap in r²SCAN can be too wide as well as too narrow."], "caution": "Some of these results are doubtful; see the notes after them.", "structure": {"cell": {"a": 10.486, "b": 8.486, "c": 5.245}, "sites": [["Fe", "4c", 0, 0.0388, 0.25], ["Fe", "4c", 0, 0.5765, 0.25], ["Fe", "8d", 0.2458, 0.1883, 0.2332], ["Si", "8d", 0.0748, 0.2083, 0.9448], ["Si", "8d", 0.1295, 0.3929, 0.397], ["Si", "8d", 0.1783, 0.0631, 0.5803]], "relaxed_in": "r²SCAN", "starting_structure": "a guess, made by putting other elements into another crystal's structure, and relaxing or resizing it with learned potentials"}, "values": {"electron_mass_mₑ": 2.3, "electron_masses_by_direction_mₑ": {"along c": 1.1, "along a": 3.1, "along b": 8.9}, "electron_density_of_states_mass_mₑ": 2.9, "effective_density_of_conduction_states_at_300_K_per_cm3": 1.3e+20, "conduction_bottom_at": "Γ", "distance_to_the_next_conduction_band_eV": 0.0, "hole_mass_mₑ": 0.41, "hole_masses_by_direction_mₑ": {"along b": 0.23, "along c": 0.65, "along a": 0.67}, "hole_density_of_states_mass_mₑ": 0.43, "effective_density_of_valence_states_at_300_K_per_cm3": 7.2e+18, "valence_top_at": "Γ", "distance_to_the_next_valence_band_eV": 0.25}, "ground_state": {"method": "r²SCAN", "program": "dft", "energy_above_hull_meV_per_atom": 80, "magnetic_order": "none"}, "notes_on_the_results": {"notes": ["The gap of these bands, 0.63 eV, is well under HSE06's with spin–orbit coupling, 1.29, but HSE06 can overstate the gaps of such compounds, so either may be the nearer."]}, "run_times": {"this_property": ["r²SCAN single point with band energies, 6 runs (40 atoms, 48 k-points): from 20 s (bands at 28 k-points) to 65 s (bands at 320 k-points) on 16 vCPUs, summing to 4.3 min.", "BoltzTraP2, band interpolation and Boltzmann transport (40 atoms, 14 bands, 430 irreducible k-points): 11 s on 4 vCPUs (Intel Xeon).", "Together these used 70 vCPU-minutes."]}}